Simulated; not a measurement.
{"subject": "Segregation of Cu in place of Al to the Σ3 (112)[1-10] symmetric tilt boundary of IrAl (CsCl type)", "series": ["Guests in place of Al at the Σ3 (112)[1-10] symmetric tilt boundary of IrAl (CsCl type), in which the guest changes", "Cu in place of Al at the grain boundaries of IrAl (CsCl type), in which the boundary changes"], "method": "Plane-wave PAW r²SCAN, at a cutoff of 570 eV, with no spin–orbit coupling, zero-point energy or entropy. The periodic cell has 160 sites and one guest for every 0.88 nm² of the boundary, 9.9 Å from its images. Its size is fixed, and its second boundary, whose atoms are held, is 12.4 Å away. The learned potential PET-MAD proposed forms at the boundary from 30 starts. r²SCAN relaxed 3 of those forms, mostly the likeliest to be lowest. The perfect crystal, in a cell of 128 sites, was searched likewise. Throughout, the perfect crystal included, the guest replaces one Al atom. It may prefer another sort of site, which isn't compared here. A guest beside a vacancy wasn't tried, and a large one may lie lower there. Relaxations ran to 0.015 eV/Å, looser than the program's default, on 4 k-points with a Gaussian smearing of 0.25 eV. Each energy is a single point on 27 k-points, at a smearing of 0.15 eV, with a search for lower electronic states, extrapolated to no smearing. In those the program solves a few k-points and interpolates to the rest, which isn't its default, and the search's trials take a coarser mesh. The other cells' meshes are about as dense. The other methods are such single points on r²SCAN's lowest structures, scaled to their own volume of IrAl: PBEsol (360 eV, lengths × 0.9984) and RPBE (360 eV, lengths × 1.0128). Neighbours are an element's atoms up to 1.25 times as far as its nearest. A segregation energy is a form's energy less that of the guest's lowest form in the perfect crystal, so a negative one means that the boundary binds it. Whether the guest would dissolve or precipitate isn't tested.", "known_errors": "In our tests on 6 cases in conducting compounds, twice the area moved the lowest segregation energy by 0.03 eV on average (3% of the mean size, and at most 0.05 eV), and the change in the work of separation by 0.02 eV on average (2% of the mean size, and at most 0.03 eV). Harder searches on other potentials found a form over 0.05 eV lower, in the bulk or at the boundary, in 1 of 20 random cases, and on the faces in 1 of 20. The wider cells were of NiAl, RuAl and TiN, the searches were in those, ZrN and TaN, and neither had a silicide or an antisite. Perfect IrAl is barely stable against vacancies, and in r²SCAN slightly unstable. ", "lab_check": "Too few measurements could be compared to pass or fail our segregation energies in conducting compounds. Against the only one, a loosely measured free energy in NiAl, r²SCAN bound the guest too strongly, by 438% of the measured size.", "clean_boundary": {"method": "r²SCAN", "crystal": "CsCl type", "sigma": 3, "disorientation_deg": 60.0, "energy_J_m2": 0.603, "excess_volume_A": 0.17, "work_of_separation_J_m2": 4.16, "roomiest_hole_radius_A": 1.9, "roomiest_hole_radius_in_the_bulk_A": 1.67, "repeat_in_coincidence_cells": 1, "found_by": "A search of 1,282 trials on interatomic potentials, ranked by the learned PET-MAD, varied the grains' slide, the boundary's number of atoms and its repeat, at the crystal's composition. r²SCAN relaxed the lowest candidates, and this is the lowest of those that ended soundly, or the simplest that ties with it."}, "in_the_perfect_crystal": [{"form": "in place of Al", "r²SCAN": {"site_without_the_guest": {"neighbours": "8 Ir at a mean 2.59 Å and 6 Al at a mean 2.99 Å", "Voronoi_volume_A3": 13.4}, "guest_to_neighbours_A": {"Ir": [2.62, 2.62, 2.62, 2.62, 2.62, 2.62, 2.62, 2.62], "Al": [2.95, 2.95, 2.95, 2.95, 2.95, 2.95]}, "guest_Voronoi_volume_A3": 13.6, "largest_move_of_the_host_A": 0.04, "guest_Bader_charge_e": 0.28}}], "at_the_boundary": [{"form": "in place of Al, 1.3 Å from the plane", "such_places_per_nm2": 9.11, "r²SCAN": {"site_without_the_guest": {"neighbours": "7 Ir at a mean 2.60 Å and 6 Al at a mean 2.94 Å", "Voronoi_volume_A3": 13.9}, "guest_to_neighbours_A": {"Al": [2.44, 2.93, 2.93, 2.96, 2.96], "Ir": [2.6, 2.66, 2.66, 2.66, 2.69, 2.7, 2.72]}, "guest_Voronoi_volume_A3": 14.1, "largest_move_of_the_host_A": 0.11, "guest_Bader_charge_e": 0.07, "segregation_energy_eV": -0.13}}, {"form": "in place of Al, 2.5 Å from the plane (the tightest site)", "such_places_per_nm2": 9.11, "r²SCAN": {"site_without_the_guest": {"neighbours": "8 Ir at a mean 2.60 Å and 6 Al at a mean 3.00 Å", "Voronoi_volume_A3": 13.5}, "guest_to_neighbours_A": {"Ir": [2.58, 2.59, 2.6, 2.63, 2.65, 2.66, 2.66, 2.69], "Al": [2.87, 2.87, 3.0, 3.0, 3.01, 3.01]}, "guest_Voronoi_volume_A3": 13.7, "largest_move_of_the_host_A": 0.06, "guest_Bader_charge_e": 0.28, "segregation_energy_eV": 0.39}}, {"form": "in place of Al, on the plane (the roomiest site)", "such_places_per_nm2": 4.56, "r²SCAN": {"site_without_the_guest": {"neighbours": "8 Ir at a mean 2.65 Å and 6 Al at a mean 3.04 Å", "Voronoi_volume_A3": 14.3}, "guest_to_neighbours_A": {"Ir": [2.61, 2.67, 2.67, 2.69, 2.72, 2.72, 2.72, 2.72], "Al": [2.93, 2.93, 2.94, 2.94, 3.08, 3.08]}, "guest_Voronoi_volume_A3": 14.5, "largest_move_of_the_host_A": 0.12, "guest_Bader_charge_e": 0.28, "segregation_energy_eV": 0.44}}], "lowest_form": {"segregation_energy_eV": {"r²SCAN": -0.13, "PBEsol": -0.11, "RPBE": -0.1}, "agreement": "The methods agree on the sign. In r²SCAN, PBEsol and RPBE the boundary binds the guest. They span 0.03 eV, or 23% of the largest."}, "cohesion": {"method": "The cell is parted at a cut whose work is within 3% of the least that was found for the clean boundary, by 13 Å of vacuum, with a dipole correction, and relaxed. The change in the work of separation is the guest's energy on the faces less that in its lowest form at the boundary (Rice and Wang's measure), so a positive one strengthens it and a negative one embrittles it. This is ideal brittle parting, with no plasticity, and it matters only as far as the guest gathers there. r²SCAN relaxed 3 of the potential's forms on the faces.", "lab_check": "Too few measurements could be compared to pass or fail our changes to cohesion in conducting compounds. r²SCAN had the right sign for 0 of 2 guests that mechanical tests find to strengthen NiAl's boundaries, or for 2 of 2 with the guest left where the cut finds it. No other compound was checked.", "with_the_guest_in_its_lowest_form_on_or_just_under_either_face": {"form": "in place of Al, in the outermost plane of a face that ends in Al and Ir", "r²SCAN": {"site_without_the_guest": {"neighbours": "5 Ir at a mean 2.58 Å and 3 Al at a mean 2.93 Å"}, "guest_to_neighbours_A": {"Ir": [2.62, 2.62, 2.63, 2.63, 2.66], "Al": [2.81, 2.81, 3.09]}, "largest_move_of_the_host_A": 0.1, "guest_Bader_charge_e": 0.19, "change_in_work_function_eV": 0.11, "segregation_energy_eV": 0.89}, "change_in_work_of_separation_eV_per_guest": {"r²SCAN": 1.02, "PBEsol": 0.98, "RPBE": 0.76}, "at_this_coverage": {"r²SCAN": {"J_m2": 0.19, "percent_of_the_clean_work": 4.5}}, "agreement": "The methods agree on the sign. In r²SCAN, PBEsol and RPBE it raises the work of separation of the boundary. They span 0.26 eV, or 25% of the largest."}, "with_the_guest_left_where_that_cut_finds_it": "the same form"}, "structure": {"about": "The lowest form at the boundary, relaxed in r²SCAN, in Å, from the guest outwards. The boundary is normal to z.", "cell": [[8.467, 5.185, 0.0], [-8.467, 5.185, 0.0], [0.0, 0.0, 24.784]], "atoms": "Cu 0.00 0.00 0.00; Al 0.00 -0.02 2.44; Ir 0.00 -2.59 -0.17; Ir -2.11 0.90 -1.34; Ir 2.11 0.90 -1.34; Ir 0.00 2.66 -0.18; Ir 2.21 -0.92 1.23; Ir -2.21 -0.92 1.23; Ir 0.00 -0.84 -2.59; Al -2.10 1.68 1.17; Al 2.10 1.68 1.17; Al -2.09 -1.67 -1.27; Al 2.09 -1.67 -1.27; Al 0.00 1.74 -2.52; Ir 0.00 2.60 2.54; Ir 0.00 -2.59 2.56; Al -4.23 0.01 -0.14; Al 4.23 0.01 -0.14; Al 2.11 -3.49 1.19; Al -2.11 -3.49 1.19; Al 0.00 -3.42 -2.55; Al -2.12 3.49 -1.30; Al 2.12 3.49 -1.30; Al -2.11 0.04 -3.76; Al 2.11 0.03 -3.76; Ir -2.11 0.88 3.71; Ir 2.11 0.88 3.71; Al -2.11 -1.71 3.69; Al 2.12 -1.71 3.69; Al -4.24 0.00 2.53; Al 4.24 0.00 2.53; Ir -4.23 -2.57 -0.17; Ir 4.23 -2.57 -0.17; Ir -4.23 -0.84 -2.58; Ir 0.00 -0.84 4.95; Ir 4.23 -0.84 -2.58; Ir -2.12 -2.56 -3.78; Ir 2.13 -2.56 -3.78; Ir 0.00 4.35 -2.59; Ir 2.11 2.63 -3.79; Ir -2.11 2.63 -3.79; Ir 0.00 0.91 -5.00; Al 0.00 -5.17 -0.14; Al -4.22 1.75 -2.54; Al 0.00 1.74 4.93; Al 4.22 1.75 -2.54; Al 0.00 -1.69 -4.98; Al -2.11 3.47 3.68; Al 2.11 3.47 3.68; Ir -4.22 2.60 2.56; Ir -4.24 -2.59 2.56; Al 0.00 5.18 2.52; Al 0.00 -3.44 4.93; Al 0.00 3.49 -5.00; Al -2.11 0.03 6.15; Al 2.12 0.03 6.15; Ir 6.35 -0.88 1.20; Ir -6.35 -0.88 1.20; Ir -6.34 0.89 -1.33; Ir 6.34 0.89 -1.33; Ir 0.00 -4.28 -5.00; Ir -4.23 -0.85 4.97; Ir 4.23 -0.85 4.97; Ir 0.00 4.34 4.97; Ir -4.23 0.90 -5.00; Ir 4.23 0.90 -5.00; Ir 2.12 -0.82 -6.22; Ir -2.12 -0.82 -6.22; Al -4.22 1.74 4.93; Al 4.23 1.74 4.93; Al -4.23 -1.69 -5.00; Al 4.23 -1.69 -5.00; Al 2.12 1.77 -6.23; Al -2.12 1.77 -6.23; Ir -2.12 -2.57 6.17; Ir 2.12 -2.57 6.17; Ir -2.11 2.62 6.17; Ir 2.12 2.62 6.17; Al -6.35 0.04 -3.77; Al 6.35 0.04 -3.77; Al -2.12 -3.42 -6.22; Al 2.12 -3.42 -6.22; Ir -6.35 0.87 3.72; Ir 6.35 0.87 3.72; Ir 0.00 0.89 7.39; Al 0.00 0.05 -7.45; Al 0.00 -1.70 7.38; Ir 0.00 -2.55 -7.42; Ir 0.00 2.64 -7.42; Al 0.00 3.49 7.39; Ir 0.00 -4.29 7.39; Ir -4.23 0.89 7.39; Ir 4.23 0.89 7.39; Al 4.23 0.05 -7.45; Al -4.23 0.05 -7.45; Al -4.23 -1.70 7.39; Al 4.23 -1.70 7.39; Al -6.35 0.03 6.16; Al 6.35 0.03 6.16; Ir -2.12 -0.83 8.61; Ir 2.12 -0.83 8.61; Ir 4.23 -2.55 -7.42; Ir -4.23 -2.55 -7.42; Ir 6.35 -0.82 -6.22; Ir -6.35 -0.82 -6.22; Ir 2.12 0.92 -8.67; Ir -2.12 0.92 -8.67; Al -2.12 1.76 8.62; Al 2.12 1.76 8.62; Al 0.00 -5.14 -7.45; Al 2.12 -1.68 -8.70; Al -2.12 -1.68 -8.70; Al -2.12 -3.42 8.62; Al 2.12 -3.42 8.62; Al 2.12 3.50 -8.70; Al -2.12 3.50 -8.70; Al 0.00 0.04 9.84; Ir 0.00 -0.81 -9.83; Al 0.00 1.80 -9.86; Ir 0.00 -2.55 9.81; Ir 0.00 2.63 9.81; Al 0.00 -3.38 -9.86; Al 4.23 0.04 9.84; Al -4.23 0.04 9.84; Ir -6.35 -0.83 8.61; Ir 6.35 -0.83 8.61; Ir -4.23 -0.80 -9.83; Ir 4.23 -0.81 -9.83; Ir 0.00 4.38 -9.83; Ir 6.35 0.92 -8.67; Ir -6.35 0.92 -8.67; Al -4.23 1.80 -9.86; Al 4.23 1.80 -9.86; Ir -4.23 -2.55 9.81; Ir 4.23 -2.55 9.81; Al 0.00 -5.14 9.84; Ir 2.12 0.91 11.06; Ir -2.12 0.91 11.06; Al -2.12 0.09 -11.20; Al 2.12 0.09 -11.20; Al -2.12 -1.69 11.09; Al 2.12 -1.69 11.09; Ir -2.12 -2.51 -11.20; Ir 2.12 -2.51 -11.20; Ir -2.12 2.68 -11.20; Ir 2.12 2.68 -11.20; Al -2.12 3.50 11.09; Al 2.12 3.50 11.09; Ir 0.00 -0.81 12.22; Al 0.00 1.80 12.25; Al 0.00 -3.38 12.25; Ir -6.35 0.91 11.06; Ir 6.35 0.91 11.06; Al -6.35 0.09 -11.20; Al 6.35 0.09 -11.20; Ir -4.23 -0.80 12.22; Ir 4.23 -0.81 12.22; Ir 0.00 4.38 12.22; Al -4.23 1.80 12.25; Al 4.23 1.80 12.25"}, "run_times": ["relaxations with the learned potential PET-MAD, which propose the guest's sites, 3 runs (128 to 160 atoms): 30 to 101 s each on 16 vCPUs (AMD EPYC, Intel Xeon).", "r²SCAN relaxation, 7 runs (128 to 160 atoms): 128 to 288 s each on 8 vCPUs (AMD EPYC).", "r²SCAN single point, with a search for lower electronic states, in the DFT code, 3 runs (128 to 160 atoms): 34 to 71 s each on one H200.", "r²SCAN single point, with a search for lower electronic states, in the DFT code, 4 runs (128 to 160 atoms): 301 to 863 s each on 16 vCPUs (AMD EPYC).", "PBEsol stresses of the perfect crystal, for its lattice, in the DFT code (2 atoms): 8 s on 16 vCPUs (AMD EPYC).", "PBEsol single point, with a search for lower electronic states, in the DFT code, 4 runs (128 to 160 atoms): 75 to 245 s each on 16 vCPUs (AMD EPYC).", "RPBE stresses of the perfect crystal, for its lattice, in the DFT code (2 atoms): 8 s on 16 vCPUs (AMD EPYC).", "RPBE single point, with a search for lower electronic states, in the DFT code, 4 runs (128 to 160 atoms): 102 to 373 s each on 16 vCPUs (AMD EPYC, Intel Xeon).", "r²SCAN single point, with a search for lower electronic states, in the DFT code, 2 runs (160 atoms): 49 to 74 s each on one H100.", "r²SCAN relaxation, 2 runs (160 atoms): 13 to 16 s each on one H200.", "r²SCAN relaxation, 3 runs (160 atoms): 331 to 511 s each on 16 vCPUs (AMD EPYC, Intel Xeon).", "PBEsol single point, with a search for lower electronic states, in the DFT code, 2 runs (160 atoms): 26 to 28 s each on one H200.", "RPBE single point, with a search for lower electronic states, in the DFT code, 2 runs (160 atoms): 24 to 27 s each on one H200."]}